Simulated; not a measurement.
{"formula": "SrY2F8", "space_group": "C2/m", "property": "point defect", "of": {"defect": "F vacancy", "site": ["F", "8j", 0.1887, 0.1354, 0.5723]}, "method": {"name": "DD-RSH-CAM supercell at one k-point, with the atoms held where r²SCAN left them after a search in PBEsol, and corrected for its size", "program": "VASP 6.6.1, with our DFT code for the band gap and the permittivities, and pydefect 0.10.1 for the correction", "known_error": "Seven anion vacancies' levels were 0.2 eV from measured ones on average."}, "notes": ["Only the nearest neighbours are listed, so longer bonds may be left out.", "In our tests on seven alkali halides, DD-RSH-CAM's gap was within 0.45 eV of the measured one in five, and 0.8 and 1.3 eV too wide in the two fluorides. So this gap may be too wide, and levels may lie nearer one edge or both than is given.", "The remaining notes are on the crystal's structure and ground state.", "The gap of a halide in r²SCAN is typically 25 to 35% too narrow, by our tests."], "caution": "Some of these results are doubtful; see the notes after them.", "structure": {"cell": {"a": 6.891, "b": 10.237, "c": 4.203, "beta": 101.83}, "sites": [["Sr", "2a", 0, 0, 0], ["Y", "4h", 0, 0.3219, 0.5], ["F", "4g", 0, 0.2472, 0], ["F", "4i", 0.3794, 0, 0.2063], ["F", "8j", 0.1887, 0.1354, 0.5723]], "relaxed_in": "r²SCAN", "starting_structure": "a calculated one, made by putting other elements into a structure from the Materials Project or the Crystallography Open Database and relaxing it with the learned potential PET-OMat"}, "values": {"host_band_gap_eV": 13.05, "stable_charges": [1, 0, -1], "further_charges_may_be_stable": true, "transition_levels": [{"charges": "+1/0", "above_valence_band_eV": 10.39, "below_conduction_band_eV": 2.66}, {"charges": "0/-1", "above_valence_band_eV": 10.89, "below_conduction_band_eV": 2.17}]}, "ground_state": {"method": "r²SCAN", "program": "our DFT code", "energy_above_hull_meV_per_atom": 22, "magnetic_order": "none"}, "notes_on_the_results": {"notes": ["Charges from +1 to −3 were calculated, in a supercell of 66 atoms whose images lie 9.8 Å apart. There, at one mean-value k-point, away from Γ, VASP relaxed 14 defect structures with PBEsol, and then, with r²SCAN, the best at each charge that the defect held. A relaxation stops, often at its first step in the second functional, once it is predicted to gain under 4 meV more in the first or 8 meV in the second, and that gain is counted. One that runs out of steps may have up to 50 meV left. The size correction (after Kumagai and Oba) uses a static permittivity taken as 9 to 109 by axis. In our DFT code's perturbation theory with r²SCAN a polar vibration is too near zero in frequency to fix the permittivity, and that vibration is taken as real and very soft. Of three sites it is on the one that is lowest at a charge of +1, by 0.19 and 0.49 eV in PBEsol. Its other charges were started only there, and on another site its levels may differ.", "VASP then ran DD-RSH-CAM on five of the defect's structures and on the perfect cell, with the atoms held. Those are the states that were stable in r²SCAN or might become so, and the hybrid hasn't tested any other charge. The valence-band top is the perfect cell's highest level, moved by r²SCAN's step from its k-point to the true top, and the gap of 13.1 eV is DD-RSH-CAM's by our DFT code. DD-RSH-CAM's share of exact exchange falls from 100% at short range to 42% at long range, which is the inverse of the crystal's electronic permittivity, and is half way between at 0.3 Å.", "The study in r²SCAN has these doubts. A charge more negative than −1 would be unusual for this defect, and isn't counted. Whether a charge more negative than −1 is stable isn't known, since that turns on an energy that this method can't give. The hybrid ran only on its structures, so a level beside a charge of −2 isn't settled here either.", "As the Fermi level rises through the gap, the defect's charge seems to go from +1 to 0, then −1, then −2, then −3. (+1/0) lies 10.39 eV above the valence-band top and 2.66 eV below the conduction-band bottom. (0/−1) lies 10.89 eV above the valence-band top and 2.17 eV below the conduction-band bottom. (−1/−2) isn't settled, and came out 11.90 eV above the valence-band top and 1.16 eV below the conduction-band bottom. (−2/−3) isn't settled, and came out 12.05 eV above the valence-band top and 1.01 eV below the conduction-band bottom.", "Counting from the valence-band top, the study from r²SCAN's energies, in HSE06's gap of 9.4 eV, has (+1/0) at 7.54 eV; (0/−1) at 8.19 eV; (−1/−2) at 8.91 eV; (−2/−3) at 9.24 eV. That puts (+1/0) 1.87 eV, (0/−1) 1.22 eV, (−1/−2) 0.50 eV and (−2/−3) 0.17 eV below HSE06's conduction-band bottom. Not all of that study's levels are settled.", "At a charge of +1, its 2 nearest Y (at first 2.27 to 2.30 Å away) move about 0.2 Å outwards, and its 5 nearest F (at first 2.55 to 2.74 Å away) move by up to 0.6 Å inwards. At a charge of 0, with one unpaired electron and 77% of the atoms' spin on two Y, its 2 nearest Y (at first 2.27 to 2.30 Å away) move by under 0.05 Å on average, and its 5 nearest F (at first 2.55 to 2.74 Å away) move by under 0.05 Å on average. At a charge of −1, its 2 nearest Y (at first 2.27 to 2.30 Å away) move about 0.1 Å inwards, and its 5 nearest F (at first 2.55 to 2.74 Å away) move about 0.05 Å outwards. At a charge of −2, with one unpaired electron and 78% of the atoms' spin on three Y, its 2 nearest Y (at first 2.27 to 2.30 Å away) move about 0.15 Å inwards, and its 5 nearest F (at first 2.55 to 2.74 Å away) move by up to 0.3 Å outwards. At a charge of −3, one F atom nearby moves 1.1 Å away from the site, and then has 3 Y at 2.29 to 2.55 Å, 5 F at 2.41 to 2.75 Å and 1 Sr at 2.50 Å.", "At a charge of −2 or −3 the defect has more electrons than its kind usually holds. The extra electrons may be trapped on the host's atoms beside it, and no run shows whether they would be lower if trapped far away."]}, "run_times": {"this_property": ["Our DFT code, r²SCAN DFPT permittivity and Born charges with their ground state (11 atoms, 80 k-points, further k-points of its own for the field's response): 8 s on 16 vCPUs (AMD EPYC).", "Our DFT code, RPA@r²SCAN dielectric matrix at one q-point with its ground state (11 atoms, 5 k-points, 1,303 empty bands, 150 eV screening cutoff): 17 s on 16 vCPUs (Intel Xeon).", "Our DFT code, DD-RSH-CAM single point (11 atoms, 36 k-points): 22 s on 16 vCPUs (Intel Xeon).", "Our DFT code, DD-RSH-CAM's screened stand-in single point with band energies (11 atoms, 36 k-points, bands at 1 k-point): 26 s on 16 vCPUs (Intel Xeon).", "Our DFT code, r²SCAN single point (11 atoms, 80 k-points): 7 s on 4 vCPUs (AMD EPYC).", "Our DFT code, HSE06 single point with band energies (11 atoms, 36 k-points, bands at 1 k-point): 16 s on 16 vCPUs (AMD EPYC).", "Our DFT code, r²SCAN single point with band energies (11 atoms, 147 k-points, bands at 4 k-points): 10 s on 4 vCPUs (AMD EPYC).", "Our DFT code, r²SCAN DFPT Γ-point phonons, permittivity and Born charges with their ground state (11 atoms, 80 k-points, further k-points of its own for the field's response): 18 s on 16 vCPUs (AMD EPYC).", "pydefect, finite-size charge corrections, 19 runs: 2 to 3 s each on 4 vCPUs (AMD EPYC), summing to 50 s.", "Its runs, timed or not, include those on the perfect crystal, and the semilocal search for the defect's structures."]}}